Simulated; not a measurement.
{"formula": "BaSrIn4", "space_group": "Imm2", "property": "electric field gradients and quadrupole couplings", "method": {"name": "r²SCAN", "program": "dft", "known_error": "In our tests on 74 crystals, 83 quadrupole couplings of various elements lay typically 10% from the measured ones, and within 25% four times in five, though small ones can be far off."}, "notes": ["The gradients are for atoms at rest. Vzz is the tensor's principal value of largest size. A coupling is the size of eQVzz/h, for the isotope's tabulated quadrupole moment Q (Stone, IAEA, INDC(NDS)-0833, 2021). A site's number counts its element's sites in the structure's order.", "Spin–orbit coupling is left out, which can move the gradients at and beside In. In our tests it moved some heavy elements' by next to nothing, and Bi's in Bi₂Se₃ by over half."], "caution": "Some of these results are doubtful; see the notes after them.", "structure": {"cell": {"a": 5.215, "b": 8.427, "c": 8.559}, "sites": [["Ba", "2a", 0, 0, 0], ["Sr", "2b", 0, 0.5, 0.0881], ["In", "4d", 0, 0.1849, 0.3901], ["In", "4d", 0, 0.3166, 0.7125]], "relaxed_in": "r²SCAN", "starting_structure": "a calculated one from the Alexandria database"}, "values": {"sites": {"Ba": {"Vzz_1e21_V_per_m2": 4.73, "asymmetry": 0.0, "isotope": "137Ba", "quadrupole_coupling_size_MHz": 27.0, "highest_NQR_line_MHz": 13.5}, "Sr": {"Vzz_1e21_V_per_m2": 1.42, "asymmetry": 0.08, "isotope": "87Sr", "quadrupole_coupling_size_MHz": 10.5, "highest_NQR_line_MHz": 1.74}, "In1": {"Vzz_1e21_V_per_m2": -0.97, "asymmetry": 0.53, "Vzz_axis": "at 41° to its shortest bond (to In)", "isotope": "115In", "quadrupole_coupling_size_MHz": 18.2, "highest_NQR_line_MHz": 2.96}, "In2": {"Vzz_1e21_V_per_m2": -3.3, "asymmetry": 0.36, "Vzz_axis": "at 32° to its shortest bond (to In)", "isotope": "115In", "quadrupole_coupling_size_MHz": 61.7, "highest_NQR_line_MHz": 10.2}}}, "ground_state": {"method": "r²SCAN", "program": "dft", "energy_above_hull_meV_per_atom": 17, "magnetic_order": "none"}, "notes_on_the_results": {"notes": ["By Löwdin's projections, In1's p orbital along the axis of Vzz holds 0.76 electrons, and the two across it 0.71 each on average; In2's p orbital along the axis of Vzz holds 0.74 electrons, and the two across it 0.70 each on average. These counts move charge from anions to cations, so they compare only between sites with like neighbours, and to about 0.03 electron. In our tests an imbalance of under 0.2 electron followed the gradient poorly.", "At Ba and Sr, a coarser mesh of k-points may change the gradient by up to a quarter, or by 0.04 × 10²¹ V/m² where it is small.", "The remaining notes are on the crystal's structure and ground state.", "Another structure of this formula, one from OQMD in space group P-6m2, lies 7 meV per atom below the crystal."]}, "run_times": {"this_property": ["r²SCAN single point with electric field gradients, 2 runs (6 atoms): 17 s (1,152 k-points) and 44 s (2,304 k-points) on 16 vCPUs (Intel Xeon).", "r²SCAN single point (6 atoms, 500 k-points): 41 s on 4 vCPUs (Intel Xeon).", "Together these used 19 vCPU-minutes."]}}